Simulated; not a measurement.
{"formula": "Pb2O(SeO4)", "space_group": "C2/m", "property": "large polarons", "method": {"name": "r²SCAN, by Fröhlich's model and Feynman's solution of it, from the band masses, the Born charges and the vibrations at Γ", "program": "dft", "known_error": "In our tests on six simple semiconductors and halides, the electrons' coupling lay within 20% of the value that follows from measurements in five (listed by Devreese, arXiv:cond-mat/0004497) and was half of it in CuCl (whose measured phonon we took from memory), and holes, edges of d or f bands and compounds of Pb, Bi or Po weren't tested."}, "notes": ["Spin–orbit coupling is left out. Where an edge is made of the levels of Pb or Se, other than s levels, it can change that carrier's mass severalfold, and the other values change with the mass.", "Masses are in electron masses, at the polar phonons' energy from each band edge, and α is the Fröhlich coupling. The model leaves out short-range forces, which can trap a carrier whatever its α.", "Here k is in the reciprocal vectors of the cell that is given.", "The remaining notes are on the crystal's structure and ground state.", "The gap in r²SCAN is typically 20 to 30% too narrow, by our tests."], "structure": {"cell": {"a": 14.093, "b": 5.75, "c": 7.21, "beta": 114.62}, "sites": [["Pb", "4i", 0.0186, 0, 0.2633], ["Pb", "4i", 0.3579, 0, 0.8894], ["Se", "4i", 0.3325, 0, 0.3405], ["O", "4g", 0, 0.2465, 0], ["O", "4i", 0.2091, 0, 0.3058], ["O", "4i", 0.4092, 0, 0.5871], ["O", "8j", 0.1458, 0.2686, 0.7718]], "relaxed_in": "r²SCAN", "starting_structure": "a calculated one from the Open Quantum Materials Database"}, "values": {"electron_frohlich_coupling": 3.86, "electron_polaron_binding_meV": 131, "electron_polaron_mass_m_e": 1.9, "hole_frohlich_coupling": 6.08, "hole_polaron_binding_meV": null, "hole_polaron_mass_m_e": null, "mean_longitudinal_polar_phonon_meV": 32}, "ground_state": {"method": "r²SCAN", "program": "dft", "energy_above_hull_meV_per_atom": 0, "magnetic_order": "none"}, "notes_on_the_results": {"notes": ["ε∞ is 4.09 and ε₀ is 25.7, and 1/ε∞ − 1/ε₀, as a mean over directions, is 0.202. The longitudinal polar modes that screen most lie between 12 and 109 meV. One mean stands for them only roughly.", "Electrons, at the zone-boundary point k = (1, 0, −0.5): the conductivity mass is 0.58, and α uses ⟨√m⟩² = 0.75. Summed over the polar modes, α is 3.86, and with a mean phonon of 32 meV the length √(ħ/2mω) is 12.6 Å. The polaron is bound by 131 meV, and its mass is 1.9. With the band's anisotropy, the coupling adds to the polaron's mass, to first order, as α = 4.87 would in a round band. By direction and band, the masses run from about 0.35 to 4.3 or more, so one mass stands for them only roughly. The band is no ellipsoid, and by a rough estimate its warping could change the polaron's mass by a tenth to a fifth.", "Holes, at a point near k = (0, 0.57, 0): the conductivity mass is 1.8, and α uses ⟨√m⟩² = 1.8. Summed over the polar modes, α is 6.08, and with a mean phonon of 32 meV the length √(ħ/2mω) is 8.1 Å. The polaron is bound by 218 meV, and its mass is 15. By direction and band, the masses run from about 1.1 to 4.4 or more, so one mass stands for them only roughly. The polaron's binding and mass count as no value, since so strongly coupled a carrier may well trap itself and hop, which a large polaron's model doesn't describe. Another valley at a point near k = (1, 0.42, −0.5), 0.12 eV further from the gap, is left out.", "Each band within 0.12 eV of an edge is calculated out to 0.4 Å⁻¹ from it, and interpolated smoothly between the calculated directions. The conductivity mass is from the carriers' mean squared speed in those bands, by Boltzmann's weights. Their kT is set to two fifths of the phonons' energy, so that a parabolic band's current would be carried at that energy.", "For the coupling and the range of masses, a band is taken as a parabola in each direction, which understates α and the polaron's mass where it flattens further out. Where it doesn't reach the phonons' energy, the parabola is fitted where it comes nearest to that, and is rough. In the coupling, a split-off band counts by its Boltzmann factor at 300 K, or is left out if it's over 0.04 eV away and flat in some direction. A polaron's mass is the conductivity mass times the factor that Feynman's whole solution gives for the ellipsoid that best fits its band."]}, "run_times": {"this_property": ["r²SCAN DFPT Γ-point phonons, permittivity and Born charges with their ground state (16 atoms, 48 k-points, further k-points of its own for the field's response): 43 s on 16 vCPUs (AMD EPYC).", "r²SCAN DFPT Γ-point phonons with their ground state (16 atoms, 135 k-points): 5 s on one H100 GPU.", "r²SCAN single point with band energies, 2 runs (16 atoms, 48 k-points): 12 s (bands at 105 k-points) and 19 s (bands at 197 k-points) on 16 vCPUs (AMD EPYC).", "r²SCAN single point with band energies, 4 runs (16 atoms, 48 k-points): from 11 s (bands at 1 k-point) to 18 s (bands at 23 k-points) on 4 vCPUs (AMD EPYC), summing to 62 s.", "Together these used 24 vCPU-minutes and 5 s of an H100."]}}